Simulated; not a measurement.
{"material": "amorphous Mg₀.₆Sr₀.₄O₀.₆₁N₀.₂₆ on GaN", "family": "amorphous insulators on GaN and silicon carbide", "design": {"channel": "GaN", "host": "Mg", "guest": "Sr", "share": 0.4, "nitrogen": 0.3}, "what": "one periodic stack of amorphous Mg₀.₆Sr₀.₄O₀.₆₁N₀.₂₆ and GaN(0001), with two interfaces", "formula": "Ga120Mg41Sr27H18N140O47", "method": "Quenched from the melt with the learned potential PET-MAD, and partly relaxed in r²SCAN with the channel's inner planes held. The barriers use this stack's line-up, HSE06 edges for the channel, and dielectric-dependent PBE0 edges for the vibrating glass. The channel is two mirrored halves, whose backs are capped with hydrogen and face each other across a gap.", "check_against_measurements": {"summary": "Barriers for holes were compared with 18 photoemission values from three groups, mostly of simple oxides on GaN. A change of insulator within one group's values was 0.63 eV off, against 1.03 eV for predicting no change, but among the metal oxides alone it was hardly better than predicting no change. Barriers for electrons failed the same check (1.6 eV off, no better than no change), and oxynitrides, the interface's own dipole and the other properties are unchecked.", "properties": {"barrier for holes": {"bar": "missed, with an error in a change of 0.63 eV, where 0.5 was allowed and predicting no change gives 1.03", "least_change_taken_as_resolved": "0.65 eV"}}, "failed": {"barrier for electrons": "an error in a change of 1.63 eV, against a bar of 0.50 and 1.60 for predicting no change"}}, "known_limit": "Against 12 measured cases on GaN and SiC, ten of this method's conduction edges were within about 0.8 eV, as often high as low. MgO's was about 3 eV too low, and that of an oxide of Al and Ti 1.5 eV too high. So a change in the barrier for electrons between insulators was no better than predicting none.", "caveats": ["By our own rule, a cell is partly crystallised if its cations' strongest Bragg peak is over half a perfect crystal's. Glassy ones have 0.15 to 0.4 of it, and some lie between.", "The hybrid's gaps of these glasses can miss those of real films by about 2 eV either way. Silica's is 9.9 eV against a measured 8.9 (Afanas'ev and Stesmans, 2000), and MgO's barriers on GaN are 2.3 eV for holes and 0.1 for electrons, against a measured 1.2 and 2.8 (Supardan and colleagues, 2019)."], "why_null": "On GaN, this method put the conduction edge about 3 eV too low for MgO, and 1.5 eV too high for an oxide of Al and Ti, so it gives no barrier for electrons for insulators like those.", "against_photoemission": "This very pair wasn't compared. In the check's MgO on GaN, the insulator's conduction edge over the channel's valence edge is 2.91 eV below one group's measured value, and the barrier for holes is 1.12 eV above one group's measured value. Nitrogen moves the valence edge, and this design may miss by another amount.", "quench_ps": 13.8, "partly_crystallised": false, "strongest_bragg_peak_of_the_cations": 0.118, "barriers_ev": {"electrons": null, "holes": -0.675}, "r2scan_gap_at_one_k_point_ev": 0.009, "largest_force_left_ev_angstrom": 0.112, "structure_from_learned_potential": {"lattice_angstrom": [[9.567, 5.524, 0.0], [-9.567, 5.524, 0.0], [0.0, 0.0, 51.741]], "sites_fractional": [["Ga", 0.0142, 0.5012, 0.547], ["Ga", 0.1623, 0.8247, 0.5459], ["Ga", 0.0088, 0.0024, 0.5442], ["Ga", 0.1674, 0.3347, 0.5351], ["Ga", 0.3466, 0.682, 0.5449], ["Ga", 0.3507, 0.1555, 0.5414], ["Ga", 0.4937, 0.4936, 0.542], ["Ga", 0.6592, 0.8309, 0.533], ["Ga", 0.4844, 0.008, 0.5421], ["Ga", 0.6709, 0.338, 0.5368], ["Ga", 0.833, 0.6768, 0.547], ["Ga", 0.8227, 0.1612, 0.5425], ["N", 0.1707, 0.6632, 0.5312], ["N", 0.3161, 0.9829, 0.5268], ["N", 0.1788, 0.1698, 0.5323], ["N", 0.3343, 0.5049, 0.5302], ["N", 0.5016, 0.8479, 0.5284], ["N", 0.5023, 0.3345, 0.5287], ["N", 0.6616, 0.6624, 0.5303], ["N", 0.8355, 0.9994, 0.5315], ["N", 0.6624, 0.1668, 0.5291], ["N", 0.8418, 0.507, 0.5331], ["N", 0.9981, 0.833, 0.5314], ["N", 0.9946, 0.3272, 0.5309], ["Ga", 0.1673, 0.6674, 0.4934], ["Ga", 0.3305, 0.9965, 0.4907], ["Ga", 0.1683, 0.1648, 0.4917], ["Ga", 0.3356, 0.5036, 0.4915], ["Ga", 0.4965, 0.8347, 0.4907], ["Ga", 0.4991, 0.3332, 0.4908], ["Ga", 0.6675, 0.6636, 0.4914], ["Ga", 0.8365, 0.0023, 0.4915], ["Ga", 0.6652, 0.1649, 0.4911], ["Ga", 0.8373, 0.5036, 0.4929], ["Ga", 0.0012, 0.8327, 0.4933], ["Ga", 0.9974, 0.3341, 0.4917], ["N", 0.0, 0.5, 0.4797], ["N", 0.1667, 0.8333, 0.4797], ["N", 0.0, 0.0, 0.4797], ["N", 0.1667, 0.3333, 0.4797], ["N", 0.3333, 0.6667, 0.4797], ["N", 0.3333, 0.1667, 0.4797], ["N", 0.5, 0.5, 0.4797], ["N", 0.6667, 0.8333, 0.4797], ["N", 0.5, 0.0, 0.4797], ["N", 0.6667, 0.3333, 0.4797], ["N", 0.8333, 0.6667, 0.4797], ["N", 0.8333, 0.1667, 0.4797], ["Ga", 0.0, 0.5, 0.4419], ["Ga", 0.1667, 0.8333, 0.4419], ["Ga", 0.0, 0.0, 0.4419], ["Ga", 0.1667, 0.3333, 0.4419], ["Ga", 0.3333, 0.6667, 0.4419], ["Ga", 0.3333, 0.1667, 0.4419], ["Ga", 0.5, 0.5, 0.4419], ["Ga", 0.6667, 0.8333, 0.4419], ["Ga", 0.5, 0.0, 0.4419], ["Ga", 0.6667, 0.3333, 0.4419], ["Ga", 0.8333, 0.6667, 0.4419], ["Ga", 0.8333, 0.1667, 0.4419], ["N", 0.1667, 0.6667, 0.4295], ["N", 0.3333, 1.0, 0.4295], ["N", 0.1667, 0.1667, 0.4295], ["N", 0.3333, 0.5, 0.4295], ["N", 0.5, 0.8333, 0.4295], ["N", 0.5, 0.3333, 0.4295], ["N", 0.6667, 0.6667, 0.4295], ["N", 0.8333, 1.0, 0.4295], ["N", 0.6667, 0.1667, 0.4295], ["N", 0.8333, 0.5, 0.4295], ["N", 0.0, 0.8333, 0.4295], ["N", 1.0, 0.3333, 0.4295], ["Ga", 0.1667, 0.6667, 0.3917], ["Ga", 0.3333, 1.0, 0.3917], ["Ga", 0.1667, 0.1667, 0.3917], ["Ga", 0.3333, 0.5, 0.3917], ["Ga", 0.5, 0.8333, 0.3917], ["Ga", 0.5, 0.3333, 0.3917], ["Ga", 0.6667, 0.6667, 0.3917], ["Ga", 0.8333, 1.0, 0.3917], ["Ga", 0.6667, 0.1667, 0.3917], ["Ga", 0.8333, 0.5, 0.3917], ["Ga", 0.0, 0.8333, 0.3917], ["Ga", 1.0, 0.3333, 0.3917], ["N", 0.0, 0.5, 0.3793], ["N", 0.1667, 0.8333, 0.3793], ["N", 0.0, 0.0, 0.3793], ["N", 0.1667, 0.3333, 0.3793], ["N", 0.3333, 0.6667, 0.3793], ["N", 0.3333, 0.1667, 0.3793], ["N", 0.5, 0.5, 0.3793], ["N", 0.6667, 0.8333, 0.3793], ["N", 0.5, 0.0, 0.3793], ["N", 0.6667, 0.3333, 0.3793], ["N", 0.8333, 0.6667, 0.3793], ["N", 0.8333, 0.1667, 0.3793], ["Ga", 0.0, 0.5, 0.3415], ["Ga", 0.1667, 0.8333, 0.3415], ["Ga", 0.0, 0.0, 0.3415], ["Ga", 0.1667, 0.3333, 0.3415], ["Ga", 0.3333, 0.6667, 0.3415], ["Ga", 0.3333, 0.1667, 0.3415], ["Ga", 0.5, 0.5, 0.3415], ["Ga", 0.6667, 0.8333, 0.3415], ["Ga", 0.5, 0.0, 0.3415], ["Ga", 0.6667, 0.3333, 0.3415], ["Ga", 0.8333, 0.6667, 0.3415], ["Ga", 0.8333, 0.1667, 0.3415], ["N", 0.1667, 0.6667, 0.3291], ["N", 0.3333, 1.0, 0.3291], ["N", 0.1667, 0.1667, 0.3291], ["N", 0.3333, 0.5, 0.3291], ["N", 0.5, 0.8333, 0.3291], ["N", 0.5, 0.3333, 0.3291], ["N", 0.6667, 0.6667, 0.3291], ["N", 0.8333, 1.0, 0.3291], ["N", 0.6667, 0.1667, 0.3291], ["N", 0.8333, 0.5, 0.3291], ["N", 0.0, 0.8333, 0.3291], ["N", 1.0, 0.3333, 0.3291], ["H", 0.3333, 1.0, 0.3094], ["H", 0.1667, 0.1667, 0.3094], ["H", 0.3333, 0.5, 0.3094], ["H", 0.5, 0.8333, 0.3094], ["H", 0.6667, 0.6667, 0.3094], ["H", 0.6667, 0.1667, 0.3094], ["H", 0.8333, 0.5, 0.3094], ["H", 0.0, 0.8333, 0.3094], ["H", 1.0, 0.3333, 0.3094], ["Ga", 0.9897, 0.4959, 0.9948], ["Ga", 0.1718, 0.835, 0.9971], ["Ga", 0.0001, 0.9995, 1.0], ["Ga", 0.1707, 0.3388, 0.9986], ["Ga", 0.3393, 0.6759, 0.9999], ["Ga", 0.3299, 0.166, 0.0008], ["Ga", 0.5124, 0.4908, 0.9995], ["Ga", 0.6645, 0.8348, 0.0076], ["Ga", 0.5115, 0.0217, 0.9979], ["Ga", 0.6505, 0.305, 0.9981], ["Ga", 0.8361, 0.6642, 0.0075], ["Ga", 0.839, 0.1711, 0.0083], ["N", 0.1628, 0.6625, 0.0108], ["N", 0.3349, 0.9999, 0.012], ["N", 0.163, 0.1675, 0.0124], ["N", 0.3454, 0.505, 0.0102], ["N", 0.5039, 0.8463, 0.0122], ["N", 0.4992, 0.3251, 0.0136], ["N", 0.6685, 0.6683, 0.0125], ["N", 0.8351, 0.9999, 0.013], ["N", 0.6742, 0.1659, 0.0162], ["N", 0.8206, 0.4881, 0.0111], ["N", 0.0022, 0.8335, 0.0124], ["N", 0.0049, 0.3402, 0.0119], ["Ga", 0.1652, 0.6662, 0.0489], ["Ga", 0.3334, 0.9997, 0.0497], ["Ga", 0.1674, 0.1678, 0.0501], ["Ga", 0.3349, 0.5006, 0.0492], ["Ga", 0.4975, 0.8355, 0.0508], ["Ga", 0.4999, 0.3316, 0.0507], ["Ga", 0.6649, 0.6645, 0.052], ["Ga", 0.8354, 0.0005, 0.0522], ["Ga", 0.6651, 0.1663, 0.0525], ["Ga", 0.832, 0.4946, 0.0501], ["Ga", 0.0035, 0.8356, 0.0509], ["Ga", 0.0039, 0.3377, 0.0506], ["N", 0.0, 0.5, 0.0626], ["N", 0.1667, 0.8333, 0.0626], ["N", 0.0, 0.0, 0.0626], ["N", 0.1667, 0.3333, 0.0626], ["N", 0.3333, 0.6667, 0.0626], ["N", 0.3333, 0.1667, 0.0626], ["N", 0.5, 0.5, 0.0626], ["N", 0.6667, 0.8333, 0.0626], ["N", 0.5, 0.0, 0.0626], ["N", 0.6667, 0.3333, 0.0626], ["N", 0.8333, 0.6667, 0.0626], ["N", 0.8333, 0.1667, 0.0626], ["Ga", 0.0, 0.5, 0.1004], ["Ga", 0.1667, 0.8333, 0.1004], ["Ga", 0.0, 0.0, 0.1004], ["Ga", 0.1667, 0.3333, 0.1004], ["Ga", 0.3333, 0.6667, 0.1004], ["Ga", 0.3333, 0.1667, 0.1004], ["Ga", 0.5, 0.5, 0.1004], ["Ga", 0.6667, 0.8333, 0.1004], ["Ga", 0.5, 0.0, 0.1004], ["Ga", 0.6667, 0.3333, 0.1004], ["Ga", 0.8333, 0.6667, 0.1004], ["Ga", 0.8333, 0.1667, 0.1004], ["N", 0.1667, 0.6667, 0.1128], ["N", 0.3333, 1.0, 0.1128], ["N", 0.1667, 0.1667, 0.1128], ["N", 0.3333, 0.5, 0.1128], ["N", 0.5, 0.8333, 0.1128], ["N", 0.5, 0.3333, 0.1128], ["N", 0.6667, 0.6667, 0.1128], ["N", 0.8333, 1.0, 0.1128], ["N", 0.6667, 0.1667, 0.1128], ["N", 0.8333, 0.5, 0.1128], ["N", 0.0, 0.8333, 0.1128], ["N", 1.0, 0.3333, 0.1128], ["Ga", 0.1667, 0.6667, 0.1506], ["Ga", 0.3333, 1.0, 0.1506], ["Ga", 0.1667, 0.1667, 0.1506], ["Ga", 0.3333, 0.5, 0.1506], ["Ga", 0.5, 0.8333, 0.1506], ["Ga", 0.5, 0.3333, 0.1506], ["Ga", 0.6667, 0.6667, 0.1506], ["Ga", 0.8333, 1.0, 0.1506], ["Ga", 0.6667, 0.1667, 0.1506], ["Ga", 0.8333, 0.5, 0.1506], ["Ga", 0.0, 0.8333, 0.1506], ["Ga", 1.0, 0.3333, 0.1506], ["N", 0.0, 0.5, 0.163], ["N", 0.1667, 0.8333, 0.163], ["N", 0.0, 0.0, 0.163], ["N", 0.1667, 0.3333, 0.163], ["N", 0.3333, 0.6667, 0.163], ["N", 0.3333, 0.1667, 0.163], ["N", 0.5, 0.5, 0.163], ["N", 0.6667, 0.8333, 0.163], ["N", 0.5, 0.0, 0.163], ["N", 0.6667, 0.3333, 0.163], ["N", 0.8333, 0.6667, 0.163], ["N", 0.8333, 0.1667, 0.163], ["Ga", 0.0, 0.5, 0.2008], ["Ga", 0.1667, 0.8333, 0.2008], ["Ga", 0.0, 0.0, 0.2008], ["Ga", 0.1667, 0.3333, 0.2008], ["Ga", 0.3333, 0.6667, 0.2008], ["Ga", 0.3333, 0.1667, 0.2008], ["Ga", 0.5, 0.5, 0.2008], ["Ga", 0.6667, 0.8333, 0.2008], ["Ga", 0.5, 0.0, 0.2008], ["Ga", 0.6667, 0.3333, 0.2008], ["Ga", 0.8333, 0.6667, 0.2008], ["Ga", 0.8333, 0.1667, 0.2008], ["N", 0.1667, 0.6667, 0.2132], ["N", 0.3333, 1.0, 0.2132], ["N", 0.1667, 0.1667, 0.2132], ["N", 0.3333, 0.5, 0.2132], ["N", 0.5, 0.8333, 0.2132], ["N", 0.5, 0.3333, 0.2132], ["N", 0.6667, 0.6667, 0.2132], ["N", 0.8333, 1.0, 0.2132], ["N", 0.6667, 0.1667, 0.2132], ["N", 0.8333, 0.5, 0.2132], ["N", 0.0, 0.8333, 0.2132], ["N", 1.0, 0.3333, 0.2132], ["H", 0.3333, 1.0, 0.2329], ["H", 0.1667, 0.1667, 0.2329], ["H", 0.3333, 0.5, 0.2329], ["H", 0.5, 0.8333, 0.2329], ["H", 0.6667, 0.6667, 0.2329], ["H", 0.6667, 0.1667, 0.2329], ["H", 0.8333, 0.5, 0.2329], ["H", 0.0, 0.8333, 0.2329], ["H", 1.0, 0.3333, 0.2329], ["O", 0.9819, 0.5993, 0.8945], ["O", 0.3767, 0.5058, 0.681], ["O", 0.5713, 0.4743, 0.9661], ["Sr", 0.1455, 0.5435, 0.8142], ["Mg", 0.484, 0.2927, 0.8333], ["Mg", 0.1526, 0.1624, 0.9521], ["Mg", 0.6344, 0.5425, 0.7838], ["Mg", 0.6963, 0.3157, 0.6336], ["O", 0.2561, 0.1484, 0.7491], ["N", 0.0075, 0.5512, 0.7083], ["N", 0.89, 0.3122, 0.6358], ["Mg", 0.0937, 0.4138, 0.6187], ["Sr", 0.4112, 0.1394, 0.6571], ["N", 0.488, 0.4511, 0.7546], ["O", 0.5709, 0.9684, 0.7669], ["Sr", 0.5109, 0.5636, 0.8629], ["Mg", 0.2099, 0.7089, 0.701], ["Mg", 0.5038, 0.2894, 0.9465], ["O", 0.957, 0.3307, 0.8958], ["N", 0.3617, 0.2957, 0.8654], ["Sr", 0.6651, 0.2441, 0.786], ["O", 0.0218, 0.1414, 0.8402], ["O", 0.636, 0.2527, 0.7347], ["Sr", 0.0314, 0.1368, 0.6558], ["O", 0.6792, 0.7717, 0.7863], ["Mg", 0.0336, 0.8776, 0.5991], ["O", 0.8006, 0.1571, 0.8077], ["O", 0.1952, 0.3327, 0.8005], ["N", 0.9558, 0.5538, 0.8378], ["Sr", 0.7399, 0.818, 0.9012], ["Mg", 0.9275, 0.9445, 0.8457], ["O", 0.7542, 0.6171, 0.8735], ["O", 0.5975, 0.3883, 0.6518], ["O", 0.5213, 0.6439, 0.6309], ["N", 0.4254, 0.1034, 0.9154], ["O", 0.1509, 0.7639, 0.7945], ["Sr", 0.739, 0.5276, 0.7273], ["N", 0.1539, 0.8064, 0.5828], ["O", 0.4748, 0.4586, 0.5782], ["Sr", 0.3919, 0.5406, 0.9457], ["Sr", 0.9989, 0.5484, 0.6584], ["O", 0.9267, 0.039, 0.7769], ["Mg", 0.7464, 0.4774, 0.8463], ["Sr", 0.2627, 0.3705, 0.7186], ["N", 0.3718, 0.7083, 0.7223], ["O", 0.8269, 0.6908, 0.9333], ["Sr", 0.5457, 0.9904, 0.7211], ["Mg", 0.7724, 0.5164, 0.953], ["O", 0.2597, 0.8707, 0.6767], ["N", 0.4095, 0.1629, 0.8013], ["O", 0.8079, 0.9678, 0.6344], ["N", 0.5701, 0.1595, 0.9688], ["Mg", 0.9596, 0.6243, 0.5956], ["O", 0.3643, 0.7142, 0.9654], ["Sr", 0.7824, 0.1532, 0.8555], ["Sr", 0.4599, 0.8278, 0.6465], ["Mg", 0.0471, 0.0842, 0.7474], ["O", 0.3968, 0.2553, 0.6984], ["N", 0.4116, 0.7315, 0.5791], ["N", 0.3102, 0.7593, 0.7377], ["O", 0.208, 0.3319, 0.628], ["Sr", 0.3482, 0.9652, 0.7724], ["Mg", 0.5223, 0.2631, 0.8873], ["O", 0.4992, 0.6557, 0.9053], ["Sr", 0.2027, 0.386, 0.8961], ["O", 0.7703, 0.14, 0.5779], ["Mg", 0.943, 0.6612, 0.807], ["Mg", 0.7297, 0.9831, 0.7859], ["Mg", 0.6565, 0.4981, 0.591], ["Sr", 0.8334, 0.896, 0.7044], ["Mg", 0.8792, 0.8379, 0.7759], ["O", 0.2236, 0.6023, 0.6336], ["O", 0.6798, 0.0162, 0.916], ["O", 0.0201, 0.0266, 0.5802], ["Mg", 0.173, 0.6652, 0.9534], ["Sr", 0.4189, 0.8182, 0.912], ["N", 0.4332, 0.1139, 0.5712], ["Mg", 0.8663, 0.3224, 0.5944], ["Sr", 0.2109, 0.0711, 0.8912], ["N", 0.6175, 0.5131, 0.8222], ["O", 0.0962, 0.1541, 0.917], ["O", 0.672, 0.377, 0.9226], ["Sr", 0.1776, 0.0105, 0.7074], ["O", 0.1907, 0.4714, 0.854], ["O", 0.0563, 0.8989, 0.8632], ["N", 0.0166, 0.1626, 0.7122], ["Mg", 0.3356, 0.5084, 0.6453], ["Mg", 0.7476, 0.1029, 0.6365], ["O", 0.6083, 0.8804, 0.688], ["N", 0.0386, 0.4909, 0.5841], ["Mg", 0.2239, 0.6712, 0.5944], ["Mg", 0.4617, 0.6072, 0.5959], ["Mg", 0.9644, 0.7019, 0.8658], ["Sr", 0.7604, 0.7228, 0.647], ["O", 0.728, 0.857, 0.8522], ["Mg", 0.9921, 0.8317, 0.9499], ["Sr", 0.1815, 0.9701, 0.8227], ["Mg", 0.6179, 0.1476, 0.9279], ["Mg", 0.6009, 0.1547, 0.5907], ["O", 0.6643, 0.6315, 0.694], ["O", 0.3224, 0.1797, 0.965], ["Mg", 0.4581, 0.2683, 0.7354], ["O", 0.9832, 0.9935, 0.9646], ["Sr", 0.7687, 0.9205, 0.5902], ["N", 0.82, 0.6923, 0.584], ["N", 0.1718, 0.8449, 0.9608], ["Mg", 0.3352, 0.2843, 0.7812], ["O", 0.209, 0.5832, 0.922], ["O", 0.1643, 0.3345, 0.9633], ["O", 0.8333, 0.6056, 0.7729], ["Mg", 0.9918, 0.1793, 0.8042], ["Mg", 0.511, 0.6817, 0.6974], ["Mg", 0.2105, 0.3072, 0.8397], ["O", 0.0041, 0.9205, 0.6731], ["Mg", 0.024, 0.4875, 0.8691], ["Mg", 0.718, 0.7324, 0.8226], ["O", 0.6353, 0.2797, 0.8566], ["Mg", 0.3405, 0.0226, 0.9504], ["Sr", 0.9083, 0.1728, 0.9331], ["O", 0.9797, 0.8734, 0.7408], ["Sr", 0.8888, 0.2987, 0.7141], ["Mg", 0.3242, 0.9707, 0.5992], ["Mg", 0.5175, 0.4418, 0.6796], ["N", 0.5557, 0.0797, 0.6282], ["Sr", 0.0529, 0.6953, 0.7504], ["Mg", 0.0039, 0.4879, 0.9205], ["Sr", 0.2605, 0.2208, 0.5948], ["O", 0.9767, 0.7147, 0.6309], ["Sr", 0.4605, 0.678, 0.7655], ["O", 0.9245, 0.8286, 0.814], ["O", 0.2128, 0.0205, 0.6247], ["N", 0.9565, 0.5025, 0.9595], ["Mg", 0.115, 0.8703, 0.6516], ["O", 0.7145, 0.3638, 0.5961], ["Mg", 0.7952, 0.5573, 0.9047]]}, "structure_after_r2scan": {"lattice_angstrom": [[9.567, 5.524, 0.0], [-9.567, 5.524, 0.0], [0.0, 0.0, 51.741]], "sites_fractional": [["Ga", 0.0118, 0.4997, 0.5466], ["Ga", 0.1575, 0.8229, 0.5446], ["Ga", 0.0079, 0.0036, 0.5438], ["Ga", 0.1663, 0.3373, 0.5442], ["Ga", 0.3449, 0.6813, 0.5437], ["Ga", 0.3475, 0.155, 0.5412], ["Ga", 0.4916, 0.4928, 0.543], ["Ga", 0.6577, 0.8305, 0.5344], ["Ga", 0.4853, 0.0072, 0.5423], ["Ga", 0.6678, 0.3366, 0.5394], ["Ga", 0.8269, 0.6745, 0.548], ["Ga", 0.8236, 0.1645, 0.5422], ["N", 0.1681, 0.6629, 0.5305], ["N", 0.3166, 0.9824, 0.5268], ["N", 0.178, 0.169, 0.5316], ["N", 0.3337, 0.5053, 0.5304], ["N", 0.5022, 0.8487, 0.5278], ["N", 0.5015, 0.3349, 0.5292], ["N", 0.6594, 0.662, 0.5304], ["N", 0.8334, 0.9996, 0.5313], ["N", 0.6613, 0.1678, 0.529], ["N", 0.8383, 0.506, 0.5333], ["N", 0.9932, 0.8312, 0.5311], ["N", 0.9945, 0.3281, 0.5307], ["Ga", 0.1669, 0.6667, 0.4932], ["Ga", 0.3305, 0.9969, 0.4909], ["Ga", 0.1688, 0.1675, 0.4931], ["Ga", 0.333, 0.501, 0.4927], ["Ga", 0.4972, 0.8348, 0.4908], ["Ga", 0.4997, 0.3336, 0.4915], ["Ga", 0.6667, 0.6634, 0.492], ["Ga", 0.836, 0.0021, 0.492], ["Ga", 0.6655, 0.166, 0.4916], ["Ga", 0.8366, 0.5028, 0.4937], ["Ga", 1.0, 0.8328, 0.4935], ["Ga", 0.0001, 0.3343, 0.4928], ["N", 0.0, 0.5, 0.4797], ["N", 0.1667, 0.8333, 0.4797], ["N", 0.0, 0.0, 0.4797], ["N", 0.1667, 0.3333, 0.4797], ["N", 0.3333, 0.6667, 0.4797], ["N", 0.3333, 0.1667, 0.4797], ["N", 0.5, 0.5, 0.4797], ["N", 0.6667, 0.8333, 0.4797], ["N", 0.5, 0.0, 0.4797], ["N", 0.6667, 0.3333, 0.4797], ["N", 0.8333, 0.6667, 0.4797], ["N", 0.8333, 0.1667, 0.4797], ["Ga", 0.0, 0.5, 0.4419], ["Ga", 0.1667, 0.8333, 0.4419], ["Ga", 0.0, 0.0, 0.4419], ["Ga", 0.1667, 0.3333, 0.4419], ["Ga", 0.3333, 0.6667, 0.4419], ["Ga", 0.3333, 0.1667, 0.4419], ["Ga", 0.5, 0.5, 0.4419], ["Ga", 0.6667, 0.8333, 0.4419], ["Ga", 0.5, 0.0, 0.4419], ["Ga", 0.6667, 0.3333, 0.4419], ["Ga", 0.8333, 0.6667, 0.4419], ["Ga", 0.8333, 0.1667, 0.4419], ["N", 0.1667, 0.6667, 0.4295], ["N", 0.3333, 1.0, 0.4295], ["N", 0.1667, 0.1667, 0.4295], ["N", 0.3333, 0.5, 0.4295], ["N", 0.5, 0.8333, 0.4295], ["N", 0.5, 0.3333, 0.4295], ["N", 0.6667, 0.6667, 0.4295], ["N", 0.8333, 1.0, 0.4295], ["N", 0.6667, 0.1667, 0.4295], ["N", 0.8333, 0.5, 0.4295], ["N", 0.0, 0.8333, 0.4295], ["N", 1.0, 0.3333, 0.4295], ["Ga", 0.1667, 0.6667, 0.3917], ["Ga", 0.3333, 1.0, 0.3917], ["Ga", 0.1667, 0.1667, 0.3917], ["Ga", 0.3333, 0.5, 0.3917], ["Ga", 0.5, 0.8333, 0.3917], ["Ga", 0.5, 0.3333, 0.3917], ["Ga", 0.6667, 0.6667, 0.3917], ["Ga", 0.8333, 1.0, 0.3917], ["Ga", 0.6667, 0.1667, 0.3917], ["Ga", 0.8333, 0.5, 0.3917], ["Ga", 0.0, 0.8333, 0.3917], ["Ga", 1.0, 0.3333, 0.3917], ["N", 0.0, 0.5, 0.3793], ["N", 0.1667, 0.8333, 0.3793], ["N", 0.0, 0.0, 0.3793], ["N", 0.1667, 0.3333, 0.3793], ["N", 0.3333, 0.6667, 0.3793], ["N", 0.3333, 0.1667, 0.3793], ["N", 0.5, 0.5, 0.3793], ["N", 0.6667, 0.8333, 0.3793], ["N", 0.5, 0.0, 0.3793], ["N", 0.6667, 0.3333, 0.3793], ["N", 0.8333, 0.6667, 0.3793], ["N", 0.8333, 0.1667, 0.3793], ["Ga", 0.0, 0.5, 0.3415], ["Ga", 0.1667, 0.8333, 0.3415], ["Ga", 0.0, 0.0, 0.3415], ["Ga", 0.1667, 0.3333, 0.3415], ["Ga", 0.3333, 0.6667, 0.3415], ["Ga", 0.3333, 0.1667, 0.3415], ["Ga", 0.5, 0.5, 0.3415], ["Ga", 0.6667, 0.8333, 0.3415], ["Ga", 0.5, 0.0, 0.3415], ["Ga", 0.6667, 0.3333, 0.3415], ["Ga", 0.8333, 0.6667, 0.3415], ["Ga", 0.8333, 0.1667, 0.3415], ["N", 0.1667, 0.6667, 0.3291], ["N", 0.3333, 1.0, 0.3291], ["N", 0.1667, 0.1667, 0.3291], ["N", 0.3333, 0.5, 0.3291], ["N", 0.5, 0.8333, 0.3291], ["N", 0.5, 0.3333, 0.3291], ["N", 0.6667, 0.6667, 0.3291], ["N", 0.8333, 1.0, 0.3291], ["N", 0.6667, 0.1667, 0.3291], ["N", 0.8333, 0.5, 0.3291], ["N", 0.0, 0.8333, 0.3291], ["N", 1.0, 0.3333, 0.3291], ["H", 0.3333, 1.0, 0.3094], ["H", 0.1667, 0.1667, 0.3094], ["H", 0.3333, 0.5, 0.3094], ["H", 0.5, 0.8333, 0.3094], ["H", 0.6667, 0.6667, 0.3094], ["H", 0.6667, 0.1667, 0.3094], ["H", 0.8333, 0.5, 0.3094], ["H", 0.0, 0.8333, 0.3094], ["H", 1.0, 0.3333, 0.3094], ["Ga", 0.9853, 0.4951, 0.9941], ["Ga", 0.1705, 0.8358, 0.9967], ["Ga", 0.0009, 0.998, 0.9997], ["Ga", 0.1703, 0.3392, 0.9983], ["Ga", 0.3402, 0.676, 0.9994], ["Ga", 0.3311, 0.1675, 0.0004], ["Ga", 0.5147, 0.4933, 0.9992], ["Ga", 0.6649, 0.8328, 0.0068], ["Ga", 0.5123, 0.0238, 0.9974], ["Ga", 0.6563, 0.31, 0.998], ["Ga", 0.8389, 0.6688, 0.9982], ["Ga", 0.8378, 0.1706, 0.0077], ["N", 0.1638, 0.6628, 0.0103], ["N", 0.3366, 0.002, 0.0116], ["N", 0.1643, 0.1689, 0.0122], ["N", 0.3451, 0.5049, 0.0101], ["N", 0.5047, 0.8469, 0.0117], ["N", 0.5005, 0.3263, 0.0132], ["N", 0.6692, 0.6678, 0.0126], ["N", 0.8352, 0.9998, 0.0126], ["N", 0.6732, 0.1654, 0.016], ["N", 0.8223, 0.4895, 0.0111], ["N", 0.0048, 0.8354, 0.0125], ["N", 0.0042, 0.3397, 0.0115], ["Ga", 0.1646, 0.666, 0.0484], ["Ga", 0.3328, 0.9994, 0.0493], ["Ga", 0.1669, 0.1673, 0.0497], ["Ga", 0.3356, 0.5009, 0.0489], ["Ga", 0.498, 0.8357, 0.0503], ["Ga", 0.5003, 0.3319, 0.0502], ["Ga", 0.6671, 0.6642, 0.0507], ["Ga", 0.8354, 0.0002, 0.0516], ["Ga", 0.6652, 0.1668, 0.0522], ["Ga", 0.8318, 0.4973, 0.0488], ["Ga", 0.0014, 0.8331, 0.0498], ["Ga", 0.0036, 0.3382, 0.0501], ["N", 0.0, 0.5, 0.0626], ["N", 0.1667, 0.8333, 0.0626], ["N", 0.0, 0.0, 0.0626], ["N", 0.1667, 0.3333, 0.0626], ["N", 0.3333, 0.6667, 0.0626], ["N", 0.3333, 0.1667, 0.0626], ["N", 0.5, 0.5, 0.0626], ["N", 0.6667, 0.8333, 0.0626], ["N", 0.5, 0.0, 0.0626], ["N", 0.6667, 0.3333, 0.0626], ["N", 0.8333, 0.6667, 0.0626], ["N", 0.8333, 0.1667, 0.0626], ["Ga", 0.0, 0.5, 0.1004], ["Ga", 0.1667, 0.8333, 0.1004], ["Ga", 0.0, 0.0, 0.1004], ["Ga", 0.1667, 0.3333, 0.1004], ["Ga", 0.3333, 0.6667, 0.1004], ["Ga", 0.3333, 0.1667, 0.1004], ["Ga", 0.5, 0.5, 0.1004], ["Ga", 0.6667, 0.8333, 0.1004], ["Ga", 0.5, 0.0, 0.1004], ["Ga", 0.6667, 0.3333, 0.1004], ["Ga", 0.8333, 0.6667, 0.1004], ["Ga", 0.8333, 0.1667, 0.1004], ["N", 0.1667, 0.6667, 0.1128], ["N", 0.3333, 1.0, 0.1128], ["N", 0.1667, 0.1667, 0.1128], ["N", 0.3333, 0.5, 0.1128], ["N", 0.5, 0.8333, 0.1128], ["N", 0.5, 0.3333, 0.1128], ["N", 0.6667, 0.6667, 0.1128], ["N", 0.8333, 1.0, 0.1128], ["N", 0.6667, 0.1667, 0.1128], ["N", 0.8333, 0.5, 0.1128], ["N", 0.0, 0.8333, 0.1128], ["N", 1.0, 0.3333, 0.1128], ["Ga", 0.1667, 0.6667, 0.1506], ["Ga", 0.3333, 1.0, 0.1506], ["Ga", 0.1667, 0.1667, 0.1506], ["Ga", 0.3333, 0.5, 0.1506], ["Ga", 0.5, 0.8333, 0.1506], ["Ga", 0.5, 0.3333, 0.1506], ["Ga", 0.6667, 0.6667, 0.1506], ["Ga", 0.8333, 1.0, 0.1506], ["Ga", 0.6667, 0.1667, 0.1506], ["Ga", 0.8333, 0.5, 0.1506], ["Ga", 0.0, 0.8333, 0.1506], ["Ga", 1.0, 0.3333, 0.1506], ["N", 0.0, 0.5, 0.163], ["N", 0.1667, 0.8333, 0.163], ["N", 0.0, 0.0, 0.163], ["N", 0.1667, 0.3333, 0.163], ["N", 0.3333, 0.6667, 0.163], ["N", 0.3333, 0.1667, 0.163], ["N", 0.5, 0.5, 0.163], ["N", 0.6667, 0.8333, 0.163], ["N", 0.5, 0.0, 0.163], ["N", 0.6667, 0.3333, 0.163], ["N", 0.8333, 0.6667, 0.163], ["N", 0.8333, 0.1667, 0.163], ["Ga", 0.0, 0.5, 0.2008], ["Ga", 0.1667, 0.8333, 0.2008], ["Ga", 0.0, 0.0, 0.2008], ["Ga", 0.1667, 0.3333, 0.2008], ["Ga", 0.3333, 0.6667, 0.2008], ["Ga", 0.3333, 0.1667, 0.2008], ["Ga", 0.5, 0.5, 0.2008], ["Ga", 0.6667, 0.8333, 0.2008], ["Ga", 0.5, 0.0, 0.2008], ["Ga", 0.6667, 0.3333, 0.2008], ["Ga", 0.8333, 0.6667, 0.2008], ["Ga", 0.8333, 0.1667, 0.2008], ["N", 0.1667, 0.6667, 0.2132], ["N", 0.3333, 1.0, 0.2132], ["N", 0.1667, 0.1667, 0.2132], ["N", 0.3333, 0.5, 0.2132], ["N", 0.5, 0.8333, 0.2132], ["N", 0.5, 0.3333, 0.2132], ["N", 0.6667, 0.6667, 0.2132], ["N", 0.8333, 1.0, 0.2132], ["N", 0.6667, 0.1667, 0.2132], ["N", 0.8333, 0.5, 0.2132], ["N", 0.0, 0.8333, 0.2132], ["N", 1.0, 0.3333, 0.2132], ["H", 0.3333, 1.0, 0.2329], ["H", 0.1667, 0.1667, 0.2329], ["H", 0.3333, 0.5, 0.2329], ["H", 0.5, 0.8333, 0.2329], ["H", 0.6667, 0.6667, 0.2329], ["H", 0.6667, 0.1667, 0.2329], ["H", 0.8333, 0.5, 0.2329], ["H", 0.0, 0.8333, 0.2329], ["H", 1.0, 0.3333, 0.2329], ["O", 0.9815, 0.5973, 0.8921], ["O", 0.3949, 0.532, 0.6784], ["O", 0.5633, 0.474, 0.965], ["Sr", 0.1545, 0.5608, 0.8126], ["Mg", 0.49, 0.3062, 0.8316], ["Mg", 0.1545, 0.1638, 0.9515], ["Mg", 0.6439, 0.5598, 0.7816], ["Mg", 0.7095, 0.3304, 0.6333], ["O", 0.2724, 0.1759, 0.7454], ["N", 0.0187, 0.5743, 0.7071], ["N", 0.9005, 0.329, 0.6362], ["Mg", 0.1008, 0.4272, 0.6181], ["Sr", 0.4133, 0.1597, 0.6534], ["N", 0.5023, 0.4734, 0.7518], ["O", 0.5911, 0.0037, 0.7663], ["Sr", 0.5179, 0.5735, 0.8617], ["Mg", 0.225, 0.7277, 0.7004], ["Mg", 0.5067, 0.2909, 0.9465], ["O", 0.9572, 0.3309, 0.8935], ["N", 0.3688, 0.307, 0.8637], ["Sr", 0.6725, 0.2528, 0.785], ["O", 0.0538, 0.1421, 0.8354], ["O", 0.654, 0.2779, 0.7328], ["Sr", 0.0488, 0.1663, 0.6577], ["O", 0.685, 0.7894, 0.7842], ["Mg", 0.0197, 0.8705, 0.5978], ["O", 0.8139, 0.1706, 0.8081], ["O", 0.2061, 0.355, 0.7975], ["N", 0.9585, 0.5627, 0.8353], ["Sr", 0.7453, 0.824, 0.9003], ["Mg", 0.9327, 0.9516, 0.8445], ["O", 0.7598, 0.6267, 0.8714], ["O", 0.6078, 0.4296, 0.6416], ["O", 0.5349, 0.6741, 0.6283], ["N", 0.4276, 0.1078, 0.9143], ["O", 0.159, 0.7799, 0.7933], ["Sr", 0.753, 0.5536, 0.7255], ["N", 0.1448, 0.8058, 0.5811], ["O", 0.4784, 0.4654, 0.5793], ["Sr", 0.3898, 0.5349, 0.9446], ["Sr", 0.0147, 0.5683, 0.6582], ["O", 0.9365, 0.0568, 0.7743], ["Mg", 0.7505, 0.4894, 0.8438], ["Sr", 0.2834, 0.3926, 0.7162], ["N", 0.3938, 0.7375, 0.7195], ["O", 0.8325, 0.6993, 0.9295], ["Sr", 0.5607, 0.0086, 0.7198], ["Mg", 0.7737, 0.5308, 0.9521], ["O", 0.2683, 0.8824, 0.6737], ["N", 0.4166, 0.1815, 0.7992], ["O", 0.8323, 0.9962, 0.6346], ["N", 0.5769, 0.1642, 0.9682], ["Mg", 0.9485, 0.6182, 0.5951], ["O", 0.3657, 0.7099, 0.9647], ["Sr", 0.7724, 0.155, 0.8555], ["Sr", 0.459, 0.85, 0.6469], ["Mg", 0.0627, 0.1076, 0.7455], ["O", 0.4248, 0.2837, 0.6943], ["N", 0.4119, 0.7445, 0.5774], ["N", 0.3295, 0.7917, 0.7358], ["O", 0.2193, 0.3504, 0.6283], ["Sr", 0.3604, 0.976, 0.7719], ["Mg", 0.5277, 0.2728, 0.8865], ["O", 0.5023, 0.6601, 0.9043], ["Sr", 0.2061, 0.3936, 0.894], ["O", 0.7689, 0.1446, 0.5772], ["Mg", 0.9528, 0.6797, 0.8053], ["Mg", 0.7412, 1.0, 0.785], ["Mg", 0.6452, 0.4985, 0.6002], ["Sr", 0.8514, 0.9238, 0.7033], ["Mg", 0.8872, 0.8536, 0.7739], ["O", 0.2305, 0.6187, 0.6316], ["O", 0.6844, 0.0232, 0.9149], ["O", 0.0148, 0.0238, 0.5795], ["Mg", 0.1721, 0.6613, 0.9533], ["Sr", 0.4216, 0.8185, 0.9133], ["N", 0.4402, 0.1165, 0.5702], ["Mg", 0.8694, 0.3234, 0.5947], ["Sr", 0.216, 0.08, 0.8895], ["N", 0.6216, 0.5271, 0.8201], ["O", 0.1061, 0.1667, 0.916], ["O", 0.6715, 0.383, 0.9211], ["Sr", 0.1941, 0.0237, 0.7062], ["O", 0.1911, 0.4767, 0.852], ["O", 0.0616, 0.9051, 0.8618], ["N", 0.0315, 0.1872, 0.7103], ["Mg", 0.3492, 0.534, 0.6432], ["Mg", 0.7584, 0.1173, 0.6419], ["O", 0.6317, 0.9088, 0.6839], ["N", 0.039, 0.4952, 0.5835], ["Mg", 0.2226, 0.6785, 0.5932], ["Mg", 0.469, 0.6235, 0.5938], ["Mg", 0.9712, 0.7084, 0.8642], ["Sr", 0.7727, 0.7531, 0.6469], ["O", 0.7333, 0.8726, 0.8506], ["Mg", 0.9841, 0.8247, 0.9516], ["Sr", 0.1847, 0.0003, 0.8206], ["Mg", 0.6202, 0.1522, 0.9271], ["Mg", 0.6019, 0.1588, 0.5922], ["O", 0.6802, 0.6545, 0.691], ["O", 0.3234, 0.1789, 0.9645], ["Mg", 0.4765, 0.2916, 0.7327], ["O", 0.9854, 0.9974, 0.9641], ["Sr", 0.7691, 0.935, 0.592], ["N", 0.8115, 0.6908, 0.5846], ["N", 0.1733, 0.8437, 0.9601], ["Mg", 0.35, 0.3066, 0.7787], ["O", 0.2091, 0.5834, 0.921], ["O", 0.1628, 0.3343, 0.9631], ["O", 0.8454, 0.6325, 0.7708], ["Mg", 0.0049, 0.1939, 0.8024], ["Mg", 0.5275, 0.7089, 0.6952], ["Mg", 0.224, 0.3229, 0.8373], ["O", 0.0228, 0.9455, 0.6722], ["Mg", 0.0197, 0.4862, 0.8664], ["Mg", 0.7216, 0.7469, 0.8205], ["O", 0.6408, 0.2903, 0.8551], ["Mg", 0.3379, 0.0229, 0.9491], ["Sr", 0.915, 0.1815, 0.9325], ["O", 0.9952, 0.8958, 0.7386], ["Sr", 0.9034, 0.3245, 0.7159], ["Mg", 0.3089, 0.9743, 0.5957], ["Mg", 0.5354, 0.4692, 0.675], ["N", 0.5749, 0.1049, 0.6308], ["Sr", 0.0685, 0.7185, 0.7486], ["Mg", 0.0048, 0.4906, 0.9187], ["Sr", 0.2501, 0.2304, 0.5942], ["O", 0.9796, 0.7266, 0.6301], ["Sr", 0.4653, 0.6921, 0.7628], ["O", 0.9273, 0.8415, 0.8122], ["O", 0.2194, 0.0305, 0.6226], ["N", 0.9553, 0.4988, 0.9581], ["Mg", 0.1224, 0.8852, 0.6499], ["O", 0.7201, 0.3706, 0.5948], ["Mg", 0.7968, 0.5611, 0.9026]]}, "definitions": "The barrier for holes is the channel's valence edge less the insulator's, and that for electrons is the insulator's conduction edge less the channel's. By our own rule, the glass's valence edge passes over one filled level for every 20 anions, which in oxides usually puts it 0.2 to 0.7 eV under the highest, and with nitrogen can put it further. Its conduction edge passes over up to as many empty levels that are spread over fewer than ten atoms.", "run_times": ["r²SCAN and HSE06 on the channel's crystal (4 atoms): 11 s on 16 vCPUs (Intel Xeon).", "melt, quench and vibrations of the glass with PET-MAD, 6 runs (121 atoms): 2,590 to 3,122 s each on 4 vCPUs (AMD EPYC).", "r²SCAN relaxation of the glass in the DFT code, 6 runs (121 atoms): 208 to 707 s each on 16 vCPUs (Intel Xeon).", "levels of the glass in the DFT code, once with HSE06 and twice with dielectric-dependent PBE0, 6 runs (121 atoms): 624 to 1,468 s each on 16 vCPUs (Intel Xeon).", "melt and quench of the insulator on the channel with PET-MAD, 10 runs (303 atoms): 765 to 2,216 s each on 16 vCPUs (AMD EPYC, Intel Xeon).", "r²SCAN relaxation of the stack in the DFT code, 10 runs (393 atoms): 577 to 1,870 s each on 16 vCPUs (Intel Xeon)."]}